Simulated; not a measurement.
{"material": "amorphous Si₇₂Ti₁₆Al₁₂ oxide", "nominal_atomic_percent": {"Al": 4.08, "O": 65.99, "Si": 24.49, "Ti": 5.44}, "how_its_cells_were_made": "The learned potential PET-MAD-S 1.6 cooled 6 melts of about 100 atoms (starting temperature 3900 to 4500 K) at 86 to 98 K/ps, with its pressure corrected to DFT's, to 45% of their starting temperature, and then to 300 K in a few ps. VASP, in r²SCAN+rVV10 without spin, then relaxed each glass's atoms and volume at 0 K. Springs kept the hot anions from pairing. So fast a quench leaves more disorder than a real glass has, and the composition may really crystallise or unmix.", "cell": "Number 1 of 6. One cell's values scatter about the glass's.", "atoms_in_the_cell": {"Al": 4, "O": 64, "Si": 24, "Ti": 5}, "structure": {"method": "A learned potential's quench, last relaxed in r²SCAN+rVV10 by our DFT code.", "cubic_cell_side_angstrom": 10.946, "positions_angstrom": {"Al": [[10.48, 5.88, 9.03], [2.14, 10.05, 4.05], [5.77, 6.79, 4.57], [2.91, 4.57, 3.95]], "O": [[7.77, 10.04, 7.31], [3.77, 10.68, 4.15], [2.44, 8.35, 4.18], [1.79, 5.89, 4.75], [0.72, 6.49, 10.26], [6.67, 2.68, 1.76], [4.3, 3.35, 1.11], [7.31, 7.43, 0.67], [4.72, 1.17, 6.08], [9.02, 7.07, 5.89], [0.89, 6.05, 2.35], [3.93, 3.55, 4.9], [10.75, 7.75, 4.08], [2.29, 7.72, 6.69], [8.73, 9.43, 4.86], [1.14, 10.85, 5.29], [8.57, 9.03, 9.75], [4.12, 6.43, 5.05], [8.19, 0.9, 5.43], [0.46, 10.4, 8.92], [3.44, 5.41, 2.51], [8.83, 2.28, 0.48], [5.15, 0.89, 0.51], [6.2, 10.17, 5.15], [1.71, 3.5, 3.26], [8.31, 7.36, 3.28], [6.28, 3.2, 6.07], [10.53, 2.04, 4.86], [5.96, 5.35, 7.9], [6.42, 10.52, 9.58], [10.34, 3.89, 1.92], [10.45, 4.37, 9.99], [7.46, 10.61, 1.01], [2.65, 0.98, 8.6], [4.9, 6.5, 0.58], [6.3, 7.42, 6.17], [9.01, 1.34, 2.84], [6.67, 7.61, 8.93], [4.08, 9.66, 6.6], [1.48, 3.79, 0.5], [5.97, 3.03, 10.07], [6.64, 5.29, 4.43], [10.32, 5.26, 4.62], [9.7, 6.87, 1.12], [8.47, 4.53, 6.33], [8.91, 0.52, 9.22], [2.8, 9.3, 8.88], [5.31, 9.15, 0.71], [10.67, 5.62, 7.35], [2.07, 10.85, 0.0], [5.74, 7.55, 2.92], [1.76, 3.48, 8.78], [10.55, 1.17, 7.23], [0.79, 1.6, 1.66], [4.39, 7.44, 8.06], [1.78, 2.24, 6.4], [10.45, 10.56, 0.75], [7.9, 5.09, 1.8], [8.18, 3.2, 4.14], [1.46, 10.17, 2.49], [0.12, 1.84, 9.83], [3.84, 4.83, 9.8], [4.01, 3.07, 7.52], [8.91, 6.41, 9.52]], "Si": [[5.55, 2.47, 0.61], [6.04, 10.52, 0.23], [7.87, 10.24, 8.91], [9.19, 7.93, 4.54], [2.74, 7.21, 5.21], [3.38, 8.57, 7.57], [7.32, 4.14, 5.26], [0.72, 3.32, 10.0], [0.42, 6.26, 3.87], [9.02, 1.8, 4.4], [4.66, 10.63, 5.44], [10.45, 0.75, 8.78], [5.65, 7.7, 1.34], [8.31, 6.63, 1.84], [9.67, 5.6, 6.1], [4.73, 2.75, 5.97], [5.87, 6.97, 7.65], [0.57, 1.25, 5.91], [7.69, 10.33, 5.72], [1.01, 0.04, 1.24], [7.92, 7.56, 9.91], [2.01, 10.61, 9.36], [0.85, 3.15, 1.99], [2.5, 2.39, 7.83]], "Ti": [[0.07, 5.69, 0.75], [3.77, 5.06, 0.85], [8.37, 3.3, 1.97], [9.0, 0.62, 1.1], [5.08, 4.11, 8.88]]}}, "density": {"method": "The volume that VASP's r²SCAN+rVV10 gave after the learned potential's quench.", "known_error": "It was 4% from the measured density (root mean square) in 45 oxide glasses and dense films.", "g_per_cm3": 2.59}, "thermal_conductivity": {"method": "Calculated by the harmonic theory of Allen and Feldman, in r²SCAN+rVV10 without spin, by our plane-wave PAW DFT code. That relaxed the cell's atoms again at its volume, to 0.003 eV/Å, and found its force constants by perturbation theory, at 500 eV and Γ. They were interpolated to 4×4×4 wavevectors, with the long-ranged forces of the Born charges. A mode's diffusivity sums its couplings to the others by the heat flux, and we gave that sum's delta function a Gaussian's standard deviation of 1.5 meV, which is four spacings of the lower half of the modes. The modes have Bose–Einstein statistics, and the structure is frozen at every temperature. Anharmonicity, the long free paths of sound waves, any electrons' heat and a film's interfaces are left out.", "known_error": "It usually reads low, and it failed its check on films. For about 55 bulk oxide glasses at room temperature, it gave a median 0.8 of the measured value, and 0.65 to 1.1 for eight in ten. About a quarter of those were measured as diffusivities, which we multiplied by our own heat capacities. For 19 oxide and nitride films the median was 0.8 too, but that range was 0.5 to 1.6, and it predicted the changes between one laboratory's films no better than assuming none. In–Zn and In–Ga–Zn oxides read 0.45 to 0.75, and no oxide of Hf or Zr could be checked. Other temperatures are nearly unchecked, and the cold values can be much lower still, as Si₃N₄'s was at 100 K.", "at_300_k_w_per_m_k": 0.897, "along_x_y_and_z_at_300_k_w_per_m_k": [0.812, 0.905, 0.973], "by_temperature_w_per_m_k": {"100 K": 0.441, "150 K": 0.617, "200 K": 0.74, "250 K": 0.829, "300 K": 0.897, "400 K": 0.99, "500 K": 1.05, "600 K": 1.09}}, "dielectric_response": {"method": "Perturbation theory in r²SCAN+rVV10 by our DFT code, on a shifted 2×2×2 mesh, with the ions' part from the harmonic modes at Γ. One soft mode can dominate that part in a cell.", "known_error": "These weren't themselves checked against measurements. In 356 oxide cells both constants were a median 2% above those of a method in VASP, whose static constant erred by about 25% against measured oxides. That one was 1.6 to 1.8 times too high for five of nine films with much La or Zr, and only 0.4 to 0.6 of the four highest measured constants, those of Nb₂O₅, SrTa₂O₆, LaLuO₃ and a bismuth borate.", "electronic_dielectric_constant": 2.56, "static_dielectric_constant": 5.91, "mean_born_charges_e": {"Al": 2.88, "O": -1.72, "Si": 3.33, "Ti": 3.75}}, "run_times": ["r²SCAN+rVV10 relaxation, perturbation theory with a field and Allen–Feldman sums in our DFT code (97 atoms): 418 s on 16 vCPUs (AMD EPYC)."]}